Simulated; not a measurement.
{"formula": "Sr5MnS6", "space_group": "C2/m", "property": "altermagnetism and spin splitting", "method": {"name": "r²SCAN+rVV10", "program": "dft", "known_error": "Its classing of a given order agreed with a second analysis for all 137 antiferromagnets in our tests, so it is as sure as the calculated order and structure."}, "notes": ["The remaining notes are on the crystal's structure and ground state.", "Without a U, the gap in r²SCAN+rVV10 of a compound with moments on an open d shell can be several times too narrow.", "r²SCAN+rVV10 can choose the wrong magnetic order, or give one to a crystal that really has none."], "values": {"is_altermagnet": false, "largest_spin_moment_within_a_sphere_μB": 4.56}, "structure": {"cell": {"a": 7.214, "b": 12.503, "c": 7.204, "beta": 109.49}, "sites": [["Sr", "2a", 0, 0, 0], ["Sr", "4g", 0, 0.3324, 0], ["Sr", "4h", 0, 0.1664, 0.5], ["Mn", "2d", 0, 0.5, 0.5], ["S", "4i", 0.2661, 0, 0.7366], ["S", "8j", 0.2378, 0.3421, 0.7396]], "relaxed_in": "r²SCAN+rVV10", "starting_structure": "a calculated one from the Alexandria database"}, "ground_state": {"method": "r²SCAN+rVV10", "program": "dft", "energy_above_hull_meV_per_atom": 72, "magnetic_order": "antiferromagnetic"}, "notes_on_the_results": {"notes": ["In the calculated order, spins are opposed in 1/4 of the Mn–Mn pairs at 7.21 Å and in all at 8.32 Å. The real crystal's pattern can be another.", "It isn't an altermagnet, since a translation takes one spin's atoms to the other's, which makes the two spins' bands the same at every k-point. None of the orders that were searched is one.", "The remaining notes are on the crystal's structure and ground state.", "The spins lie 7.2 Å or more apart and hardly couple, so they would be paramagnetic at all but the lowest temperatures."]}}